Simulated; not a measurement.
{"formula": "VSb2O5", "space_group": "Pnma", "property": "altermagnetism and spin splitting", "method": {"name": "r²SCAN+U (U = 1 eV on V)", "program": "dft", "known_error": "Its classing of a given order agreed with a second analysis for all 137 antiferromagnets in our tests, so it is as sure as the calculated order and structure."}, "notes": ["The values leave out spin–orbit coupling.", "The remaining notes are on the crystal's structure and ground state.", "r²SCAN+U can choose the wrong magnetic order, or give one to a crystal that really has none.", "A U can give moments to a compound with one d electron that really has none, as it does the metal SrVO₃, and VO₂, whose ions really pair."], "caution": "Some of these results are doubtful; see the notes after them.", "structure": {"cell": {"a": 5.511, "b": 17.935, "c": 4.875}, "sites": [["V", "4c", 0.1723, 0.25, 0.1208], ["Sb", "8d", 0.1777, 0.5891, 0.9678], ["O", "4c", 0.1586, 0.25, 0.7936], ["O", "8d", 0.0763, 0.6787, 0.7426], ["O", "8d", 0.1342, 0.0439, 0.1604]], "relaxed_in": "r²SCAN+U (U = 1 eV on V)", "starting_structure": "a measured one from the Crystallography Open Database"}, "values": {"is_altermagnet": false, "largest_spin_moment_within_a_sphere_μB": 0.69, "best_other_order_less_best_altermagnet_meV_per_magnetic_atom": -0.3}, "ground_state": {"method": "r²SCAN+U", "program": "dft", "energy_above_hull_meV_per_atom": 15, "magnetic_order": "antiferromagnetic"}, "notes_on_the_results": {"notes": ["In the calculated order, spins are opposed in all of the V–V pairs at 3.03 Å. The real crystal's pattern can be another.", "It isn't an altermagnet, since a translation takes one spin's atoms to the other's, which makes the two spins' bands the same at every k-point. Of the orders that were searched, the best altermagnet lies within 0.5 meV per V of it, which is too close to rank. That compares the best order of each sort on the structure and k-points of the search's rougher runs, and so leaves out what each gains by relaxing."]}}